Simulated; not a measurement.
{"formula": "Ga2Te2ICl", "space_group": "Cm", "property": "refractive index and optical absorption", "method": {"name": "r²SCAN+rVV10 by independent particles, moved to HSE06's gap, without excitons, local fields, phonons or spin–orbit coupling", "program": "dft", "known_error": "In our tests on 54 crystals with direct gaps over 1.2 eV, it missed the refractive index measured below the gap by 3% on average, while Abbe numbers were about a quarter too high, and absorption near the edge was often only half the measured."}, "notes": ["Local fields would lower the index and the absorption most for light polarised perpendicular to its chains. If p, d or f levels of Te and I form a band edge, spin–orbit coupling mixes them, which can brighten a weak or forbidden transition, though not one that parity forbids, and can shrink the spread between polarisations.", "The onsets share the error of HSE06's gap. In our tests on 150 semiconductors to which it gave 1 to 4 eV, HSE06 missed the measured gap by 0.3 eV on average, and was up to about 1 eV too narrow in ionic ones.", "Coordinates of k are in the reciprocal axes of the conventional cell.", "The remaining notes are on the crystal's structure and ground state.", "With spin–orbit coupling a gap in r²SCAN+rVV10 is usually too narrow, so it needn't be nearer the real one than the gap without."], "caution": "Some of these results are doubtful; see the notes after them.", "values": {"refractive_index_at_long_wavelengths": 2.38, "electronic_permittivity": 5.68, "refractive_index_at_589_nm": 2.61, "refractive_index_at_589_nm_by_polarisation": {"at 20° from c": 2.47, "at 23° from a": 2.57, "along b": 2.78}, "birefringence_at_long_wavelengths": 0.169, "birefringence_at_589_nm": 0.314, "abbe_number": null, "onset_of_direct_absorption_at_1_per_μm_eV": 2.11, "onset_above_band_gap_eV": 0.53, "onset_of_direct_absorption_at_10_per_μm_eV": 3.26, "direct_absorption_at_589_nm_per_μm": 0.97, "efficiency_of_an_ideal_solar_cell_0.5_μm_thick_by_direct_absorption_percent": 14.5}, "structure": {"cell": {"a": 15.643, "b": 4.085, "c": 6.411, "beta": 92.84}, "sites": [["Ga", "2a", 0, 0, 0], ["Ga", "2a", 0.3338, 0, 0.0756], ["Te", "2a", 0.4912, 0, 0.2632], ["Te", "2a", 0.8415, 0, 0.8139], ["I", "2a", 0.1162, 0, 0.7454], ["Cl", "2a", 0.234, 0, 0.2972]], "relaxed_in": "r²SCAN+rVV10", "starting_structure": "a calculated one from the Open Quantum Materials Database"}, "ground_state": {"method": "r²SCAN+rVV10", "program": "dft", "energy_above_hull_meV_per_atom": 52, "magnetic_order": "none"}, "notes_on_the_results": {"notes": ["Every transition is moved up by 0.52 eV, which makes the least direct gap 1.85 eV, as in HSE06. The band gap in HSE06 is 1.58 eV, and without phonons nothing is absorbed between the two.", "The transition across r²SCAN+rVV10's least direct gap, at the zone-boundary point k = (0, 0, 0.5), is weak: its Kane energy 2|p|²/m is 0.04 eV, as a mean over polarisations. The first transition at that point whose mean Kane energy is 1 eV or more lies 1.42 eV higher.", "Some polarisation reaches 1 per μm at 1.96 eV, and at 2.70 eV all of them do, a spread of 0.74 eV. The first polarisation lies along b and the last at 35° from c, 90° apart.", "Up to 9 eV, the mean ε₂, smoothed by 0.1 eV, has peaks of 7.3 at 4.5 eV and 9.5 at 6.6 eV.", "Light of 589 nm lies above the direct gap, so the index there is the real part of a complex one, which we haven't tested and which can change fast with the wavelength. The mean index rises by 0.1276 from 656 to 486 nm, for an Abbe number of 12.6, which doesn't count, since the crystal absorbs at or near those wavelengths.", "Sunlight (AM1.5G) offers 26.1 mA/cm² above the band gap of 1.58 eV, of which a film 500 nm thick on a mirror, with no reflection at its front, absorbs 12.4 by direct transitions. With only the radiative loss of a perfect absorber with that gap, a film's efficiency would be 14.5%.", "Spin–orbit coupling, which is left out, narrows the least direct gap by 0.13 eV, and may move the onsets by as much.", "The remaining notes are on the crystal's structure and ground state.", "The crystal's relaxation moved far from the starting structure.", "At its size, the gap in r²SCAN+rVV10 is typically 20 to 40% too narrow, by our tests, and can be under half the real one."]}, "run_times": {"this_property": ["HSE06 single point with band energies (6 atoms, 100 k-points, bands at 2 k-points): 34 s on 16 vCPUs (Intel Xeon).", "r²SCAN+rVV10 single point with independent-particle optics (6 atoms, 120 k-points, 60-point k-mesh for the optics, 77 bands, k·p interpolation between the k-points): 74 s on 4 vCPUs (Intel Xeon).", "r²SCAN+rVV10 single point with independent-particle optics (6 atoms, 120 k-points, 1 k-point for the optics, 11 empty bands): 62 s on 4 vCPUs (Intel Xeon).", "Together these used 18 vCPU-minutes."]}}